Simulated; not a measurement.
{"formula": "TbOsGa3", "space_group": "Pm-3m", "property": "electron–phonon coupling and superconductivity", "method": {"name": "Harmonic phonons and their coupling to the electrons by linear response in r²SCAN, without spin–orbit coupling, and then the isotropic Eliashberg equations, with an assumed μ* of 0.13, the conventional value (arXiv:cond-mat/9604124), which we take at the phonons' root mean square energy", "program": "our DFT code", "known_error": "In our tests on 39 superconductors it gave 0.3 to 5.5 times the measured transition temperature, and typically 1.3 times, on 20 its λ was typically 1.5 times the value inferred from experiment, and a few metals that hardly superconduct, or don't, got transitions of up to 12 K, but no crystal in those tests has 4f moments."}, "notes": ["The mesh of phonons stands for a supercell 13 Å wide. The electrons' smearing of 0.4 eV, with which the phonons were calculated, can hide a weak charge-density wave. For the sums over the Fermi surface, the phonons and their coupling were interpolated onto a much denser mesh.", "The 4f moments of Tb, which would break the pairs and could remove any transition, are left out. Spin–orbit coupling is left out, which may matter with Os.", "Our own script gets the gap at 0 K, which is Δ and not 2Δ, from the isotropic transition by Mitrović's fit, the coherence length from that gap, and the penetration depth from λ and the plasma energy, as means over directions for a crystal without defects.", "The remaining notes are on the crystal's structure and ground state.", "Tb is calculated as trivalent, with its 4f electrons held in the core, so their moment and levels are left out. Its PAW file is pslibrary's, regenerated with an added f projector that was set by agreement with VASP.", "The ground state's values with spin–orbit coupling are our DFT code's without it, plus the changes that VASP finds in r²SCAN, since our DFT code can't add it with our PAW files that hold 4f electrons in the core."], "caution": "Some of these results are doubtful; see the notes after them.", "values": {"electron_phonon_coupling_lambda": 0.52, "lambda_by_the_element_that_moves": {"Tb": 0.13, "Os": 0.15, "Ga": 0.24}, "three_lowest_branches_share_of_lambda_percent": 14, "most_strongly_coupled_share_of_the_zone_that_gives_half_of_lambda_percent": 44, "superconducting_temperature_without_4f_moments_K": 1.1, "superconducting_temperature_at_other_mu_star_without_4f_moments_K": {"0.10": 1.9, "0.16": 0.61}, "superconducting_temperature_anisotropic_without_4f_moments_K": 1.3, "superconducting_temperature_by_mcmillans_formula_without_4f_moments_K": 1.3, "superconducting_temperature_by_allen_and_dynes_formula_without_4f_moments_K": 1.3, "superconducting_gap_without_4f_moments_meV": 0.17, "gap_spread_without_4f_moments_percent": 63, "london_penetration_depth_without_4f_moments_nm": 68, "coherence_length_without_4f_moments_nm": 360, "sommerfeld_coefficient_with_phonon_enhancement_mJ_per_K2_per_mol_of_formula_units": 7.4, "states_of_both_spins_at_fermi_level_per_eV_per_atom": 0.41, "plasma_energy_eV": 3.6, "root_mean_square_fermi_speed_1e6_m_per_s": 0.45, "coupling_weighted_logarithmic_mean_phonon_energy_meV": 13, "coupling_weighted_root_mean_square_phonon_energy_meV": 15, "lambda_times_mean_square_phonon_energy_meV2": 120, "phonon_energy_below_which_half_of_lambda_lies_meV": 14, "highest_phonon_energy_meV": 31}, "structure": {"cell": {"a": 6.395}, "sites": [["Tb", "3c", 0, 0.5, 0.5], ["Os", "3d", 0.5, 0, 0], ["Ga", "1b", 0.5, 0.5, 0.5], ["Ga", "8g", 0.2089, 0.2089, 0.2089]], "relaxed_in": "r²SCAN", "starting_structure": "a measured one from the Crystallography Open Database"}, "ground_state": {"method": "r²SCAN", "program": "our DFT code", "energy_above_hull_meV_per_atom": 8, "magnetic_order_without_4f_moments": "none"}, "notes_on_the_results": {"notes": ["The density of states is averaged over much less than 0.1 eV, and a mean over that range differs from it.", "The anisotropic transition temperature is from equations that let the gap vary over the Fermi surface, and follow the density of states away from the Fermi level. At a quarter of that temperature, the middle 90% of the states at the Fermi level have gaps of 0.12 to 0.24 meV, a spread of 63% of their mean.", "With an eighth of the points on the mesh for the Fermi surface, λ comes out within 1%, and the transition within 0.1 K. The full mesh's density of states is within 3% of the converged one. There were 2 runs, in which the phonons' mesh, the k-points and the Fermi surface's mesh stood for supercells of the following widths. At 11, 33 and 89 Å, the softest phonons depended much on their interpolation, and λ was 0.52. The run at 13, 38 and 102 Å gave this result."]}, "run_times": {"this_property": ["Our DFT code, r²SCAN single point, 2 runs (15 atoms): 9 s (32 k-points) and 14 s (500 k-points) on 4 vCPUs (AMD EPYC).", "Our DFT code, r²SCAN relaxation (15 atoms, 128 k-points, 4 steps): 17 s on 4 vCPUs (AMD EPYC).", "Our DFT code, r²SCAN DFPT electron–phonon coupling with its ground state, Boltzmann resistivity and Eliashberg equations (15 atoms, 108 k-points, 4-point q-mesh, 2,048-point fine k- and q-mesh): 27 min on 32 vCPUs (AMD EPYC).", "Our DFT code, r²SCAN DFPT electron–phonon coupling with its ground state, Boltzmann resistivity and Eliashberg equations (15 atoms, 6×6×6 k-mesh, 2×2×2 q-mesh, 16×16×16 fine k- and q-mesh): 13 min on 60 vCPUs (AMD EPYC).", "Together these used 27 vCPU-hours."]}}